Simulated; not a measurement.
{"formula": "Ba(H2PO4)2", "space_group": "Pccn", "property": "electric field gradients and quadrupole couplings", "method": {"name": "r²SCAN", "program": "dft", "known_error": "In our tests on 74 crystals, 83 quadrupole couplings of various elements lay typically 10% from the measured ones, and within 25% four times in five, though small ones can be far off."}, "notes": ["The gradients are for atoms at rest. Vzz is the tensor's principal value of largest size. A coupling is the size of eQVzz/h, for the isotope's tabulated quadrupole moment Q (Stone, IAEA, INDC(NDS)-0833, 2021). A site's number counts its element's sites in the structure's order.", "Our tests had no ²H. Where water or a CH₃, NH₃ or NH₄ group turns, a measured coupling is an average, and can be far smaller.", "The remaining notes are on the crystal's structure and ground state.", "The gap in r²SCAN is typically 20 to 30% too narrow, by our tests."], "caution": "Some of these results are doubtful; see the notes after them.", "structure": {"cell": {"a": 7.801, "b": 10.312, "c": 8.559}, "sites": [["Ba", "4c", 0.25, 0.25, 0.0981], ["H", "8e", 0.0861, 0.5817, 0.2013], ["H", "8e", 0.1798, 0.6149, 0.9506], ["P", "8e", 0.0722, 0.5748, 0.7097], ["O", "8e", 0.0312, 0.0722, 0.2504], ["O", "8e", 0.0805, 0.1409, 0.8608], ["O", "8e", 0.0961, 0.6471, 0.8719], ["O", "8e", 0.237, 0.5687, 0.6174]], "relaxed_in": "r²SCAN", "starting_structure": "a measured one from the Crystallography Open Database"}, "values": {"sites": {"Ba": {"Vzz_1e21_V_per_m2": 12.7, "asymmetry": 0.16, "isotope": "137Ba", "quadrupole_coupling_size_MHz": 72.4, "highest_NQR_line_MHz": 36.3}, "H1": {"Vzz_1e21_V_per_m2": 2.44, "asymmetry": 0.11, "isotope": "2H", "quadrupole_coupling_size_MHz": 0.169, "highest_NQR_line_MHz": 0.131}, "H2": {"Vzz_1e21_V_per_m2": 2.88, "asymmetry": 0.08, "isotope": "2H", "quadrupole_coupling_size_MHz": 0.199, "highest_NQR_line_MHz": 0.153}, "P": {"Vzz_1e21_V_per_m2": -4.61, "asymmetry": 0.75}, "O1": {"Vzz_1e21_V_per_m2": 10.8, "asymmetry": 0.88, "Vzz_axis": "at 36° to the line to its nearest atom, an H", "isotope": "17O", "quadrupole_coupling_size_MHz": 6.66, "highest_NQR_line_MHz": 1.8}, "O2": {"Vzz_1e21_V_per_m2": 8.16, "asymmetry": 0.14, "Vzz_axis": "towards a neighbouring P", "isotope": "17O", "quadrupole_coupling_size_MHz": 5.05, "highest_NQR_line_MHz": 1.51}, "O3": {"Vzz_1e21_V_per_m2": 11.9, "asymmetry": 0.74, "Vzz_axis": "at 29° to the line to its nearest atom, an H", "isotope": "17O", "quadrupole_coupling_size_MHz": 7.38, "highest_NQR_line_MHz": 2.04}, "O4": {"Vzz_1e21_V_per_m2": 8.52, "asymmetry": 0.27, "Vzz_axis": "towards a neighbouring P", "isotope": "17O", "quadrupole_coupling_size_MHz": 5.27, "highest_NQR_line_MHz": 1.56}}}, "ground_state": {"method": "r²SCAN", "program": "dft", "energy_above_hull_meV_per_atom": 0, "magnetic_order": "none"}, "notes_on_the_results": {"notes": ["By Löwdin's projections, O1's p orbital along the axis of Vzz holds 1.48 electrons, and the two across it 1.79 each on average; O3's p orbital along the axis of Vzz holds 1.47 electrons, and the two across it 1.80 each on average; O4's p orbital along the axis of Vzz holds 1.55 electrons, and the two across it 1.78 each on average. These counts move charge from anions to cations, so they compare only between sites with like neighbours, and to about 0.03 electron. In our tests such counts followed large changes of a gradient, but not always those of about 10%.", "Where the asymmetry is near 1, Vzz's sign and axis say little.", "The remaining notes are on the crystal's structure and ground state.", "Learned potentials relaxed some other structures of this formula and put them higher, and DFT didn't calculate them, so one may still be lower."]}, "run_times": {"this_property": ["r²SCAN single point with electric field gradients (60 atoms, 72 k-points): 19 s on 16 vCPUs (AMD EPYC).", "r²SCAN single point (60 atoms, 72 k-points): 29 s on 16 vCPUs (AMD EPYC).", "Together these used 13 vCPU-minutes."]}}